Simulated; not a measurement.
{"formula": "Cu5Cr2O2(PO4)4", "space_group": "C2", "property": "magnetic ground state among collinear orders", "method": {"name": "r²SCAN+U (U = 1 eV on Cr)", "program": "dft", "known_error": "On oxides and halides with a U in our tests, it told rightly whether a magnet has a net moment or is an antiferromagnet in 158 of 184, missed measured ordered moments by 0.3 μB on average, and gave an order to 10 of 11 that really have none. Its competing phases and elements may have used any of our builds. Put on one zero, their energies agreed within 0.13 meV per atom in nine of ten, but about one magnetic run in fifty ended in another state."}, "notes": ["The moments are spins alone, and a site's is that within a sphere whose radius is about 0.4 of its atom's shortest bond.", "A label such as Cu1 counts that element's sites, in the structure's order."], "caution": "Some of these results are doubtful; see the notes after them.", "values": {"magnetic_order": "antiferromagnetic", "kind_of_order_is_decided_in_this_method": false, "net_moment_μB_per_formula_unit": 0.0, "site_moments_μB": {"Cu1": [0.69, -0.69], "Cu2": [0.67, -0.67], "Cu3": [0.67, -0.67], "Cr": [2.35, -2.35], "O1": [0.04, -0.04], "O2": [0.18, -0.18], "O4": [0.08, -0.08], "O3": [0.04, -0.04], "O5": [0.04, -0.04], "O6": [0.04, -0.04]}, "list_of_orders": [{"order": "Cr opposed to Cu (spins opposed in all of the Cr–Cu pairs at 2.90 Å, none of the Cu–Cu pairs at 3.09 Å, none at 4.00 Å and none at 4.82 Å)", "energy_meV_per_magnetic_atom": -30}, {"order": "spins opposed in all of the Cr–Cu pairs at 2.90 Å, none of the Cu–Cu pairs at 3.09 Å, all at 4.00 Å and all at 4.82 Å", "energy_meV_per_magnetic_atom": -30}, {"order": "the ground state's order (spins opposed in all of the Cr–Cu pairs at 2.90 Å, all of the Cu–Cu pairs at 3.09 Å, half at 4.00 Å and half at 4.82 Å)", "energy_meV_per_magnetic_atom": -30}, {"order": "parallel spins", "energy_meV_per_magnetic_atom": 0}]}, "structure": {"cell": {"a": 12.999, "b": 6.372, "c": 8.285, "beta": 112.05}, "sites": [["Cu", "2a", 0, 0, 0], ["Cu", "4c", 0.1232, 0.2787, 0.7684], ["Cu", "4c", 0.1247, 0.7887, 0.7678], ["Cr", "4c", 0.1072, 0.5322, 0.4699], ["P", "4c", 0.1268, 0.0309, 0.4093], ["P", "4c", 0.1581, 0.5341, 0.0956], ["O", "4c", 0.0244, 0.0276, 0.2369], ["O", "4c", 0.0555, 0.5334, 0.6626], ["O", "4c", 0.1135, 0.7386, 0.992], ["O", "4c", 0.1136, 0.3333, 0.991], ["O", "4c", 0.1148, 0.2241, 0.5146], ["O", "4c", 0.1169, 0.8395, 0.5185], ["O", "4c", 0.1351, 0.536, 0.2603], ["O", "4c", 0.2129, 0.0352, 0.8575], ["O", "4c", 0.2326, 0.0309, 0.373]], "relaxed_in": "r²SCAN+U (U = 1 eV on Cr)", "starting_structure": "a calculated one from the Open Quantum Materials Database"}, "ground_state": {"method": "r²SCAN+U", "program": "dft", "energy_above_hull_meV_per_atom": 0}, "notes_on_the_results": {"notes": ["By their coarse meshes of k-points, the list's energies can be several meV off.", "The crystal's relaxation began in space group C2/m with 29 atoms in the primitive cell, and didn't keep that symmetry.", "The magnetic order is undecided, since the lowest states are too close to rank with confidence. One of them has a net moment of 1.0 μB per formula unit, and the values are for another. Spins are opposed in all of the Cr–Cu2 pairs at 2.89 Å and in all of the Cr–Cu3 pairs at 2.90 Å.", "This is the lowest state found from 22 collinear starts. The list's distances and energies, per Cu or Cr atom, are from rougher runs with fewer k-points, on the structure relaxed from parallel spins. With the two compared states relaxed and with the full k-points, this state lies 32 meV per Cu or Cr atom below parallel spins. The order that is lowest in the list ends 0.6 meV per Cu or Cr atom above this one. The gap depends on the order: in r²SCAN+U and on the same k-points, another state, with a net moment of 1.0 μB per formula unit, has a gap that is 0.32 eV narrower. The list leaves out further states, from −28 up.", "The crystal has moments on Cu, which has no U, and in our tests on such compounds the gap in r²SCAN+U was typically a third of HSE06's."]}}